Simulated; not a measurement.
{"formula": "Ca2Pd3Al9", "space_group": "C2/c", "property": "plasma frequency and Fermi velocity", "method": {"name": "r²SCAN", "program": "The DFT code and BoltzTraP2 26.3.1", "known_error": "In our tests on 28 metals, its plasma frequencies missed the measured ones by 13% in the median and were mostly too high, most of all in the magnets Fe and FeSn, at 1.7 and 2.6 times the measured."}, "notes": ["BoltzTraP2 interpolated the bands from 927 irreducible k-points. The sums over the Fermi surface are at 300 K, without spin–orbit coupling. The plasma frequency is Drude's, unscreened. All electrons are taken to have one mean free path λ, which isn't calculated. Correlations that make electrons heavier are left out."], "structure": {"cell": {"a": 13.26, "b": 7.611, "c": 10.486, "beta": 114.97}, "sites": [["Ca", "8f", 0.1686, 0.0832, 0.2494], ["Pd", "4c", 0.25, 0.25, 0], ["Pd", "8f", 0.0856, 0.2429, 0.5005], ["Al", "4e", 0, 0.3747, 0.25], ["Al", "8f", 0.0585, 0.0843, 0.9241], ["Al", "8f", 0.102, 0.3184, 0.7477], ["Al", "8f", 0.1011, 0.4157, 0.0547], ["Al", "8f", 0.2245, 0.4173, 0.4272]], "relaxed_in": "r²SCAN", "starting_structure": "a calculated one from the Alexandria database"}, "values": {"plasma_frequency_eV": 3.15, "rms_fermi_velocity_1e5_m_per_s": 6.29, "resistivity_times_mean_free_path_1e-16_ohm_m2": 32.8, "lowest_plasma_frequency_eV": 2.13, "highest_plasma_frequency_eV": 3.56, "resistivity_times_mean_free_path_along_best_axis_1e-16_ohm_m2": 25.8, "resistivity_times_mean_free_path_along_worst_axis_1e-16_ohm_m2": 67.5}, "ground_state": {"method": "r²SCAN", "program": "dft", "energy_above_hull_meV_per_atom": 0, "magnetic_order": "none"}, "notes_on_the_results": {"notes": ["The plasma frequency is 3.56 eV along a, 3.54 along b and 2.13 normal to the ab plane, with a root mean square of 3.15. On their own k-mesh, these sums have 0.16 states per eV and atom at the Fermi level.", "The resistivity times λ is 25.8 × 10⁻¹⁶ Ω m² along a, 26.5 along b and 67.5 normal to the ab plane, with a harmonic mean of 32.8."]}, "run_times": {"this_property": ["r²SCAN single point with band energies, 8 runs (28 atoms, 100 k-points): from 18 s (bands at 44 k-points) to 51 s (bands at 320 k-points) on 16 vCPUs (AMD EPYC), summing to 5.2 min.", "BoltzTraP2, band interpolation and Boltzmann transport, 4 runs (28 atoms, 6 bands): from 2 s (44 irreducible k-points) to 5 s (927 irreducible k-points) on 4 vCPUs (AMD EPYC), summing to 14 s.", "Together these used 84 vCPU-minutes."]}}